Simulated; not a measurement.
{"formula": "Ag8SeF6", "space_group": "R-3", "property": "refractive index and optical absorption", "method": {"name": "r²SCAN by independent particles, moved to HSE06's gap, without excitons, local fields, phonons or spin–orbit coupling", "program": "dft", "known_error": "In our tests on 54 crystals with direct gaps over 1.2 eV, it missed the refractive index measured below the gap by 3% on average, while Abbe numbers were about a quarter too high, and absorption near the edge was often only half the measured."}, "notes": ["The onsets share the error of HSE06's gap. In our tests on 80 compounds of Cu or Ag, HSE06 missed the measured gap by 0.35 eV on average, and was usually too narrow.", "The remaining notes are on the crystal's structure and ground state.", "r²SCAN puts Cu's and Ag's filled d levels too high, so such a compound's gap is typically 1 to 2 eV too narrow, and can close."], "caution": "Some of these results are doubtful; see the notes after them.", "values": {"refractive_index_at_long_wavelengths": 2.44, "electronic_permittivity": 5.96, "refractive_index_at_589_nm": 2.51, "refractive_index_at_589_nm_by_polarisation": {"across c": 2.36, "along c": 2.77}, "birefringence_at_long_wavelengths": 0.018, "birefringence_at_589_nm": 0.406, "abbe_number": null, "onset_of_direct_absorption_at_1_per_μm_eV": 1.03, "onset_above_band_gap_eV": 0.19, "onset_of_direct_absorption_at_10_per_μm_eV": 2.51, "direct_absorption_at_589_nm_per_μm": 8.2, "efficiency_of_an_ideal_solar_cell_0.5_μm_thick_by_direct_absorption_percent": 23.4}, "structure": {"cell": {"a": 9.432, "c": 9.549}, "sites": [["Ag", "6c", 0, 0, 0.3421], ["Ag", "18f", 0.0204, 0.2363, 0.1466], ["Se", "3a", 0, 0, 0], ["F", "18f", 0.0307, 0.2533, 0.6189]], "relaxed_in": "r²SCAN", "starting_structure": "a calculated one from the Alexandria database"}, "ground_state": {"method": "r²SCAN", "program": "dft", "energy_above_hull_meV_per_atom": 20, "magnetic_order": "none"}, "notes_on_the_results": {"notes": ["Every transition is moved up by 0.74 eV, which makes the least direct gap 1.03 eV, as in HSE06. The band gap in HSE06 is 0.84 eV, and without phonons nothing is absorbed between the two.", "The transition across r²SCAN's least direct gap, at Γ, is weak: its Kane energy 2|p|²/m is 0.58 eV, as a mean over polarisations (0.87 across c and 0.00 along c). That is summed over the 2 transitions within about 0.03 eV of the lowest. The first transition at that point whose mean Kane energy is 1 eV or more lies 2.82 eV higher.", "Some polarisation reaches 1 per μm at 1.03 eV, and at 1.33 eV all of them do, a spread of 0.31 eV. By axis, it is first reached at 1.03 eV across c and 1.33 eV along c.", "Up to 8 eV, the mean ε₂, smoothed by 0.1 eV, has peaks of 4.8 at 3.9 eV and 3.9 at 5.9 eV.", "Light of 589 nm lies above the direct gap, so the index there is the real part of a complex one, which we haven't tested and which can change fast with the wavelength. The mean index doesn't rise from 656 nm to 486, where it is 2.49 and 2.48, so it has no Abbe number.", "Sunlight (AM1.5G) offers 52.5 mA/cm² above the band gap of 0.84 eV, of which a film 500 nm thick on a mirror, with no reflection at its front, absorbs 46.0 by direct transitions. With only the radiative loss of a perfect absorber with that gap, a film's efficiency would be 23.4%. That is as uncertain as the absorption near the edge.", "The shift exceeds the gap that it corrects, so the strength of the absorption near the edge is uncertain."]}, "run_times": {"this_property": ["HSE06 single point with band energies (15 atoms, 81 k-points, bands at 2 k-points): 75 s on 16 vCPUs (AMD EPYC).", "HSE06 single point (15 atoms, 81 k-points): 64 s on 16 vCPUs (AMD EPYC).", "r²SCAN single point with independent-particle optics, 2 runs (15 atoms, 275 k-points): 14 s (1 k-point for the optics, 19 empty bands) and 4.2 min (51 empty bands, k·p interpolation between the k-points) on 16 vCPUs (AMD EPYC).", "Together these used 1.8 vCPU-hours."]}}